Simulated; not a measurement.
{"property": "hyperfine couplings of a paramagnetic defect, as ESR and ENDOR would see them", "host": "diamond", "formula": "C", "defect": "Be on a site of C next to a vacancy of C", "symbol": "Be_C–v_C", "charge": -2, "spin_S": "1", "method": "Every coupling is calculated by DFT, and not measured, in the plane-wave PAW program VASP 6.6.1 (a patched build), with the tensors as in Szász, Hornos, Marsman and Gali (Phys. Rev. B 88, 075202). Each is under its method's name: the screened hybrid HSE06; DD-PBE0, an unscreened hybrid with a share of 1/ε∞ = 0.173 of exact exchange (with ε∞ from r²SCAN in our DFT code); the meta-GGA r²SCAN; or the GGA PBEsol. With less exact exchange a trapped carrier tends to spread further. The cell has 216 sites, on r²SCAN's lattice from our DFT code, with the Γ point alone, a cutoff of 400 eV and the PAW files Be_sv and C. The starting structure and the spin came from an earlier search over sites, shapes and spins, in r²SCAN and HSE06 in our DFT code. HSE06 relaxed it at that spin, aiming at forces under 0.05 eV/Å. Each method was then made self-consistent at that one structure and spin, from HSE06's orbitals. The contact term includes VASP's perturbative term for the core's polarisation at C, which VASP finds with a GGA's potential in every method. The calculation is scalar-relativistic, with no spin–orbit coupling, and so has no g shift and no orbital term. It has no vibrations either. Nuclear spins, moments and abundances are from EasySpin's table, after Stone (IAEA INDC(NDS)-0658 and 0650).", "lab_check": "For nuclei other than transition-metal guests' own, the method passed its check against 73 measured couplings of 45 centres: HSE06's median error in a coupling's size was 7%, with 65 within 30%. DD-PBE0's was 7%, r²SCAN's 10% and PBEsol's 19%. HSE06's median error in 16 measured quadrupole couplings' sizes was 8%, and 58 of 71 centres had the point group of their source's model. Signs weren't checked, and many of the measured values were read from abstracts or from others' tables. Another 8 measured centres have no finished calculation.", "known_error": "In tests in HSE06 on a few centres, the largest coupling of the atom with the most spin changed by up to 7% in a cell twice as large (5 centres, in SiC, AlN, Si₃N₄ and HfO₂), by up to 3% with a higher cutoff and finer grids (9 centres), and by under 1% when relaxed further (10). In the first two of those tests, weaker couplings changed by up to 11% and 6%. All of those were at the Γ point. For five more centres in smaller cells of InGaZnO₄, In₂O₃ and ZnO, three of them at a mean-value point, the higher cutoff and finer grids changed none by over 4%. In narrower gaps the spin reaches further, and the errors are larger: for Se⁺ in Si, in PBEsol, 512 sites on a mesh changed the nearest Si's coupling by about 20%, and a weaker one by over a factor of two. Each PAW file was tested on a few small radicals or free ions, against all-electron X2C in PySCF in the same functional, with the coupling's operator by our own code. Each isotope below has VASP's error in a for the worst test with s-like spin, and for the worst with pure p or d spin, whose a comes from polarisation alone, where there was such a test. Those errors are percentages of the all-electron HSE06 value, and a positive one lies on the side away from zero. With p or d spin, much of r²SCAN's and PBEsol's difference from HSE06 in a is this error in the core's treatment, so b and the atoms' spins compare the functionals more fairly. The field gradients weren't tested in that way. Quadrupole couplings of B, Zn, Ga, Ge and In may be somewhat off. Searching 61 defects again, with three times the random moves, found a lower state at 7 of their 183 stable charges (4%).", "definitions": "Couplings are for H = S·A·I, with the state's whole spin S, and include the sign of the isotope's magnetic moment. The isotropic part a is the contact term. The axial part b is half of the dipolar principal value of largest size, so an axial tensor has a + 2b along its axis and a − b across it. At g = 2, 28.0 MHz splits a line by 1 mT. Vzz is the electric field gradient's principal value of largest size, and η is |Vxx − Vyy|/|Vzz|. In the methods other than HSE06, b and Vzz are from the principal values whose axes lie nearest to HSE06's. An atom's spin is the net spin, in electrons, of all the space that is nearer to it than to any other atom, so a vacancy's is shared among its neighbours. The parts by angular momentum are those within its PAW sphere, which misses much of a diffuse orbital and can take in some of a neighbour's. Places are in Å from the defect's middle. They and the axes are in the Cartesian frame of the primitive cell below. A small v is a vacancy.", "notes": ["The quadrupole coupling of Be may be somewhat too large, through its PAW file.", "In r²SCAN the a of Be is a little rough. "], "structure_in_HSE06": {"in_words": "One Be lies 0.31 Å from a 4-fold site of C, with 3 C at 1.73 Å. A 4-fold site of C is empty, 1.24 Å from the Be.", "atoms_as_element_x_y_z_spin": ["Be 0.36 0.36 -0.36 -0.02", "C -1.28 0.61 1.28 0.49", "C -1.28 -1.28 -0.61 0.49", "C 0.61 -1.28 1.28 0.49", "C 1.44 -0.44 -1.44 0.05", "C 1.44 1.44 0.44 0.05", "C -0.44 1.44 -1.44 0.05"]}, "spin_on_all_atoms_by_element": {"HSE06": {"Be": -0.02, "C": 2.02}, "DD-PBE0": {"Be": -0.01, "C": 2.01}, "r²SCAN": {"Be": -0.02, "C": 2.02}, "PBEsol": {"Be": 0.01, "C": 1.99}}, "isotopes": {"⁹Be": {"I": "3/2", "γ/2π_MHz/T": -5.983, "Q_barn": 0.0529, "natural_abundance_percent": 100.0, "tests_on_radicals": {"with s-like spin": {"all_electron_a_in_HSE06_MHz": -180, "VASP's_error_percent": {"HSE06": 0, "r²SCAN": -8, "PBEsol": 1}}, "VASP's_error_in_b_in_HSE06_percent": -4}}, "¹³C": {"I": "1/2", "γ/2π_MHz/T": 10.708, "natural_abundance_percent": 1.07, "tests_on_radicals": {"with s-like spin": {"all_electron_a_in_HSE06_MHz": 288, "VASP's_error_percent": {"HSE06": 1, "r²SCAN": 9, "PBEsol": 5}}, "with pure p spin": {"all_electron_a_in_HSE06_MHz": 83.2, "VASP's_error_percent": {"HSE06": 5, "r²SCAN": 40, "PBEsol": 19}}, "VASP's_error_in_b_in_HSE06_percent": 3}}}, "about_the_shells": "No symmetry was imposed on the runs. The approximate point group has those of the crystal's operations that keep the nearby atoms within 0.07 Å (0.2 Å in a flexible network, if its bonds match), and the main spins and their couplings within 15%, in HSE06 or on a mesh if one was run. Spins and tensors are averaged over it, since the supercell and its k-point often have less symmetry than the defect. Where they split like nuclei by more than that, the group found is too low. A shell is the nuclei of one element that lie about as far from the defect's middle and whose principal values match within about 5% of the largest, by symmetry or by chance. Its values are their mean, and its place, neighbours and axis are those of one of them. Only the defect's own atoms, those with the most spin and the most strongly coupled are given, and none that lies nearly as close to the defect's image in the next cell. The values are for one frozen structure, whose spin can be gathered on fewer atoms than ESR finds. A real centre that hops or tunnels between like distortions shows their average, and one on another of the host's sites may differ.", "approximate_point_group": "C3v", "shells": [{"nucleus": "⁹Be", "count": 1, "role": "the defect's own", "place_Å": "0.36 0.36 -0.36", "from_the_nearest_atom_with_the_most_spin_Å": 2.32, "neighbours": "3 C at 1.73 Å", "spin_on_each_atom": {"HSE06": -0.018, "DD-PBE0": -0.012, "r²SCAN": -0.024, "PBEsol": 0.013}, "spin_in_its_sphere_in_HSE06": {"s": -0.009, "p": -0.027}, "isotropic_a_MHz": {"HSE06": 6.05, "DD-PBE0": 5.49, "r²SCAN": 8.13, "PBEsol": 3.24}, "axial_b_MHz": {"HSE06": -0.23, "DD-PBE0": -0.23, "r²SCAN": -0.18, "PBEsol": -0.21}, "principal_values_in_HSE06_MHz": [6.28, 6.28, 5.58], "axis_of_b_in_HSE06": "0.58 0.58 -0.58", "quadrupole_coupling_eQVzz/h_MHz": {"HSE06": 1.18, "DD-PBE0": 1.17, "r²SCAN": 1.09, "PBEsol": 1.12}, "η_in_HSE06": 0.0}, {"nucleus": "¹³C", "count": 3, "role": "the one with the most spin in HSE06", "place_Å": "-1.28 -1.28 -0.61", "neighbours": "3 C at 1.51 to 1.52 Å", "spin_on_each_atom": {"HSE06": 0.488, "DD-PBE0": 0.474, "r²SCAN": 0.481, "PBEsol": 0.426}, "spin_in_its_sphere_in_HSE06": {"s": 0.044, "p": 0.289}, "isotropic_a_MHz": {"HSE06": 131, "DD-PBE0": 124, "r²SCAN": 140, "PBEsol": 106}, "core's_part_of_a_in_HSE06_MHz": -28.9, "axial_b_MHz": {"HSE06": 26.2, "DD-PBE0": 25.5, "r²SCAN": 26.7, "PBEsol": 22.6}, "principal_values_in_HSE06_MHz": [183, 105, 105], "axis_of_b_in_HSE06": "0.57 0.57 0.59"}, {"nucleus": "¹³C", "count": 3, "place_Å": "1.44 -0.44 -1.44", "from_the_nearest_atom_with_the_most_spin_Å": 2.96, "neighbours": "3 C at 1.51 to 1.53 Å and 1 Be at 1.73 Å", "spin_on_each_atom": {"HSE06": 0.051, "DD-PBE0": 0.055, "r²SCAN": 0.055, "PBEsol": 0.068}, "spin_in_its_sphere_in_HSE06": {"s": 0.005, "p": 0.034}, "isotropic_a_MHz": {"HSE06": 16.5, "DD-PBE0": 17.0, "r²SCAN": 17.5, "PBEsol": 18.1}, "core's_part_of_a_in_HSE06_MHz": -3.43, "axial_b_MHz": {"HSE06": 3.22, "DD-PBE0": 3.45, "r²SCAN": 3.51, "PBEsol": 4.12}, "principal_values_in_HSE06_MHz": [22.9, 13.5, 13.0], "axis_of_b_in_HSE06": "-0.60 0.54 0.60"}, {"nucleus": "¹³C", "count": 6, "place_Å": "-3.04 -1.24 -2.32", "from_the_nearest_atom_with_the_most_spin_Å": 2.46, "neighbours": "4 C at 1.54 Å", "spin_on_each_atom": {"HSE06": 0.027, "DD-PBE0": 0.026, "r²SCAN": 0.028, "PBEsol": 0.026}, "spin_in_its_sphere_in_HSE06": {"s": 0.004, "p": 0.017}, "isotropic_a_MHz": {"HSE06": 12.3, "DD-PBE0": 12.0, "r²SCAN": 13.5, "PBEsol": 11.0}, "core's_part_of_a_in_HSE06_MHz": -1.65, "axial_b_MHz": {"HSE06": 1.81, "DD-PBE0": 1.79, "r²SCAN": 1.9, "PBEsol": 1.7}, "principal_values_in_HSE06_MHz": [15.9, 10.6, 10.5], "axis_of_b_in_HSE06": "0.60 0.52 0.61"}, {"nucleus": "¹³C", "count": 3, "place_Å": "-3.02 0.54 3.02", "from_the_nearest_atom_with_the_most_spin_Å": 2.47, "neighbours": "4 C at 1.54 to 1.56 Å", "spin_on_each_atom": {"HSE06": 0.025, "DD-PBE0": 0.025, "r²SCAN": 0.026, "PBEsol": 0.024}, "spin_in_its_sphere_in_HSE06": {"s": 0.004, "p": 0.016}, "isotropic_a_MHz": {"HSE06": 11.9, "DD-PBE0": 11.7, "r²SCAN": 13.2, "PBEsol": 11.1}, "core's_part_of_a_in_HSE06_MHz": -1.53, "axial_b_MHz": {"HSE06": 1.68, "DD-PBE0": 1.67, "r²SCAN": 1.76, "PBEsol": 1.59}, "principal_values_in_HSE06_MHz": [15.3, 10.3, 10.2], "axis_of_b_in_HSE06": "0.60 -0.53 -0.60"}, {"nucleus": "¹³C", "count": 3, "place_Å": "-0.34 -2.11 2.11", "from_the_nearest_atom_with_the_most_spin_Å": 1.52, "neighbours": "4 C at 1.52 to 1.56 Å", "spin_on_each_atom": {"HSE06": -0.006, "DD-PBE0": -0.004, "r²SCAN": -0.008, "PBEsol": 0.0}, "spin_in_its_sphere_in_HSE06": {"s": -0.003, "p": -0.012}, "isotropic_a_MHz": {"HSE06": -8.8, "DD-PBE0": -8.04, "r²SCAN": -9.13, "PBEsol": -6.4}, "core's_part_of_a_in_HSE06_MHz": 1.09, "axial_b_MHz": {"HSE06": 0.58, "DD-PBE0": 0.59, "r²SCAN": 0.56, "PBEsol": 0.6}, "principal_values_in_HSE06_MHz": [-9.48, -9.29, -7.65], "axis_of_b_in_HSE06": "0.13 0.70 -0.70"}, {"nucleus": "¹³C", "count": 6, "place_Å": "-2.14 1.44 0.36", "from_the_nearest_atom_with_the_most_spin_Å": 1.51, "neighbours": "4 C at 1.51 to 1.55 Å", "spin_on_each_atom": {"HSE06": 0.003, "DD-PBE0": 0.004, "r²SCAN": 0.001, "PBEsol": 0.008}, "spin_in_its_sphere_in_HSE06": {"s": -0.002, "p": -0.005}, "isotropic_a_MHz": {"HSE06": -6.49, "DD-PBE0": -5.95, "r²SCAN": -6.63, "PBEsol": -4.76}, "core's_part_of_a_in_HSE06_MHz": 0.44, "axial_b_MHz": {"HSE06": 1.03, "DD-PBE0": 1.04, "r²SCAN": 1.05, "PBEsol": 1.0}, "principal_values_in_HSE06_MHz": [-7.71, -7.35, -4.43], "axis_of_b_in_HSE06": "-0.58 0.72 -0.38"}], "zero_field_splitting": {"about": "It's for H = D(Sz² − S(S+1)/3) + E(Sx² − Sy²), and has only the electrons' magnetic dipole interaction, in one spin-polarised determinant. That leaves out spin–orbit coupling, which matters beside heavier atoms, or where two spins share one atom or a diatomic. It isn't corrected for spin contamination, which can change it by tens of per cent. A D or an E under about 150 MHz can be wholly the supercell's, and where E is near D/3, D's sign means little. Unless symmetry makes it zero, a small E beside a large D is rough, and is given only as a bound. It missed its check against 8 measured centres in diamond, SiC and h-BN: HSE06's median error in D's size was 42%, with 6 too large, and PBEsol's was 23%.", "D_MHz": {"HSE06": 2974, "DD-PBE0": 2803, "r²SCAN": 2813, "PBEsol": 2284}, "size_of_E_MHz": {"HSE06": 0, "DD-PBE0": 0, "r²SCAN": 0, "PBEsol": 0}, "axis_in_HSE06": "0.58 0.58 -0.58"}, "agreement_between_methods": {"about": "Each is against HSE06. The overlap is 1 − Σ|s − s′|/Σ(|s| + |s′|) over all atoms, and is 1 where their spins are the same. The counts and the mean are over the shells above that have a principal value of 5 MHz or more in HSE06, and the mean is of the changes' sizes, in the principal value whose axis lies nearest to that of HSE06's largest.", "DD-PBE0": {"overlap_of_the_atoms'_spins": 0.98, "shells_with_the_same_sign_of_a": "7 of 7", "same_strongest_shell": true, "mean_change_in_the_largest_principal_value_percent": 5}, "r²SCAN": {"overlap_of_the_atoms'_spins": 0.98, "shells_with_the_same_sign_of_a": "7 of 7", "same_strongest_shell": true, "mean_change_in_the_largest_principal_value_percent": 10}, "PBEsol": {"overlap_of_the_atoms'_spins": 0.91, "shells_with_the_same_sign_of_a": "7 of 7", "same_strongest_shell": true, "mean_change_in_the_largest_principal_value_percent": 20}}, "host_crystal": {"space_group": "Fd-3m", "primitive_cell_Å": ["0.0000 1.7799 -1.7799", "-1.7799 -1.7799 0.0000", "0.0000 1.7799 1.7799"], "supercell_matrix": [[-3, 0, 3], [-3, 0, -3], [-3, -6, -3]], "nearest_image_Å": 10.7}, "run_times": ["a rough start in PBEsol or PBEsol+U, an HSE06 relaxation, and the couplings in HSE06 and then in the three other methods, in VASP (215 atoms): 3,244 s on 16 vCPUs (Intel Xeon)."]}